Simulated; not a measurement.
{"formula": "Li3Ca3Bi2Sb", "space_group": "P-62m", "property": "Bader charges", "method": {"name": "r²SCAN+rVV10, with Bader's analysis of the density", "program": "our DFT code", "known_error": "In our tests on over 100 crystals, our DFT code's and VASP's mean charges of an element differed by 0.01 e in the median, and by about 0.3 e at most, in perchlorates, where our DFT code's match a calculation with all the electrons."}, "notes": ["A Bader charge is not an oxidation state: in a salt it's usually smaller, and in an alloy it also counts how the atoms share the space.", "Our own script averages the atoms' charges, and gives any maximum of the density on a bond between two like atoms of a non-metal or metalloid to those atoms.", "The values leave out spin–orbit coupling.", "The remaining notes are on the crystal's structure and ground state.", "Without spin–orbit coupling, the gap in r²SCAN+rVV10 of a compound of Pb, Bi or Po can be far wider than the real one, as it is in PbTe and Bi₂Te₃.", "With spin–orbit coupling a gap in r²SCAN+rVV10 is usually too narrow, so it needn't be nearer the real one than the gap without."], "structure": {"cell": {"a": 7.634, "c": 4.594}, "sites": [["Li", "3f", 0.233, 0, 0], ["Ca", "3g", 0.5795, 0, 0.5], ["Bi", "2c", "1/3", "2/3", 0], ["Sb", "1b", 0, 0, 0.5]], "relaxed_in": "r²SCAN+rVV10", "starting_structure": "a calculated one from the Alexandria database"}, "values": {"mean_charges_e": {"Li": 0.86, "Ca": 1.38, "Bi": -2.18, "Sb": -2.37}, "mean_basin_volumes_Å3": {"Li": 4.1, "Ca": 15.8, "Bi": 55.8, "Sb": 60.6}}, "ground_state": {"method": "r²SCAN+rVV10", "program": "our DFT code", "energy_above_hull_meV_per_atom": 11, "magnetic_order": "none"}, "run_times": {"this_property": ["Our DFT code, r²SCAN+rVV10 single point with Bader charges (9 atoms, 200 k-points): 22 s on 4 vCPUs (AMD EPYC)."]}}